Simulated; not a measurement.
{"formula": "MgAsS3", "space_group": "C2/m", "property": "refractive index and optical absorption", "method": {"name": "r²SCAN+rVV10 by independent particles, moved to HSE06's gap, without excitons, local fields, phonons or spin–orbit coupling", "program": "dft", "known_error": "In our tests on 54 crystals with direct gaps over 1.2 eV, it missed the refractive index measured below the gap by 3% on average, while Abbe numbers were about a quarter too high, and absorption near the edge was often only half the measured."}, "notes": ["Local fields would lower the index and the absorption most for light polarised perpendicular to its layers. In our tests on four layered semiconductors, that index less the one within the layers was 0.2 to 0.6 too high, so a large birefringence may be half the real one, and a small one many times too small or of the wrong sign.", "The onsets share the error of HSE06's gap. In our tests on 150 semiconductors to which it gave 1 to 4 eV, HSE06 missed the measured gap by 0.3 eV on average, and was up to about 1 eV too narrow in ionic ones.", "Coordinates of k are in the reciprocal axes of the conventional cell.", "The remaining notes are on the crystal's structure and ground state.", "The gap in r²SCAN+rVV10 is typically 20 to 30% too narrow, by our tests."], "structure": {"cell": {"a": 6.188, "b": 10.721, "c": 6.894, "beta": 107.61}, "sites": [["Mg", "4g", 0, 0.1672, 0], ["As", "4i", 0.4372, 0, 0.8184], ["S", "4i", 0.2453, 0, 0.2529], ["S", "8j", 0.2565, 0.3296, 0.2528]], "relaxed_in": "r²SCAN+rVV10", "starting_structure": "a calculated one from the Alexandria database"}, "values": {"refractive_index_at_long_wavelengths": 2.41, "electronic_permittivity": 5.82, "refractive_index_at_589_nm": 2.55, "refractive_index_at_589_nm_by_polarisation": {"perpendicular to the ab plane": 2.31, "along a": 2.66, "along b": 2.66}, "birefringence_at_long_wavelengths": 0.309, "birefringence_at_589_nm": 0.352, "abbe_number": 14, "onset_of_direct_absorption_at_1_per_μm_eV": 3.39, "onset_above_band_gap_eV": 0.22, "onset_of_direct_absorption_at_10_per_μm_eV": 3.61, "direct_absorption_at_589_nm_per_μm": 0, "efficiency_of_an_ideal_solar_cell_0.5_μm_thick_by_direct_absorption_percent": 1.7}, "ground_state": {"method": "r²SCAN+rVV10", "program": "dft", "energy_above_hull_meV_per_atom": 66, "magnetic_order": "none"}, "notes_on_the_results": {"notes": ["Every transition is moved up by 0.76 eV, which makes the least direct gap 3.21 eV, as in HSE06. The band gap in HSE06 is 3.17 eV, and without phonons nothing is absorbed between the two.", "The transition across r²SCAN+rVV10's least direct gap, at a point near k = (0.66, 0, −0.52), is forbidden or nearly so: its Kane energy 2|p|²/m is under 0.01 eV. The first transition at that point whose mean Kane energy is 1 eV or more lies 1.39 eV higher.", "Some polarisation reaches 1 per μm at 3.37 eV, and at 3.52 eV all of them do, a spread of 0.15 eV. The first polarisation lies nearly perpendicular to the ab plane and the last along b, 90° apart.", "Up to 10 eV, the mean ε₂, smoothed by 0.1 eV, has peaks of 6.1 at 4.2 eV, 9.4 at 5.9 eV and 9.4 at 8.0 eV.", "Sunlight (AM1.5G) offers 1.1 mA/cm² above the band gap of 3.17 eV, of which a film 500 nm thick on a mirror, with no reflection at its front, absorbs 0.7. With only the radiative loss of a perfect absorber with that gap, a film's efficiency would be 1.7%."]}, "run_times": {"this_property": ["HSE06 single point with band energies (10 atoms, 45 k-points, bands at 10 k-points): 12 s on 16 vCPUs (AMD EPYC).", "r²SCAN+rVV10 single point with independent-particle optics, 2 runs (10 atoms, 100 k-points): 20 s (1 k-point for the optics, 18 empty bands) and 8.2 min (42 empty bands, k·p interpolation between the k-points) on 4 vCPUs (AMD EPYC).", "Together these used 38 vCPU-minutes."]}}